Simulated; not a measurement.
{"formula": "TiSi2O6", "space_group": "C2/c", "property": "point defect", "of": {"defect": "Al on Si's site"}, "method": {"name": "r²SCAN supercell at one k-point, searched from several starting structures in PBEsol, relaxed in VASP, given its energies by single points in our DFT code, corrected for its size, and set against HSE06's band edges", "program": "VASP 6.6.1 for the supercells' structures, with our DFT code for their energies, our DFT code for the band edges and the permittivity, and pydefect 0.10.1 for the correction", "known_error": "Twenty-four acceptors' levels were 0.26 eV from measured ones on average, and mostly too deep, and localised holes were up to 0.8 eV too deep; formation energies were 0.5 eV off for Schottky and Frenkel pairs, nearly all in halides, and a like calculation of neutral oxygen vacancies was 0.8 eV off. All those tests but the oxygen vacancies' had VASP's energies for the supercells, and not our DFT code's. The cells weren't relaxed again in our DFT code, which would usually change the energies only slightly. A capture's relaxation and emission peak are more sensitive to that."}, "notes": ["Charges from +1 to −1 were calculated, in a supercell of 72 atoms whose images lie 9.6 Å apart. There, at one mean-value k-point, away from Γ, VASP relaxed eight defect structures with PBEsol, and then, with r²SCAN, the best at each charge that the defect held. A relaxation stops, often at its first step in the second functional, once it is predicted to gain under 4 meV more in the first or 8 meV in the second, and that gain is counted. One that runs out of steps may have up to 50 meV left. The size correction (after Kumagai and Oba) uses a static permittivity of 7.9 to 10.0 by axis.", "Only the nearest neighbours are listed, so longer bonds may be left out. In such a compound of Ti, HSE06's gap may be too wide as well as too narrow, and the levels' depths err with it. The edges' error also passes into the formation energies of charged states, and of those with a shallow or localised carrier.", "The remaining notes are on the crystal's structure and ground state.", "In a wide-gap oxide of Ti, V, Nb, Ta, Mo or W, the gap in r²SCAN is typically 0 to 15% below the measured edge of absorption, by our tests."], "caution": "Some of these results are doubtful; see the notes after them.", "structure": {"cell": {"a": 9.615, "b": 8.729, "c": 5.312, "beta": 109.93}, "sites": [["Ti", "4e", 0, 0.1083, 0.25], ["Si", "8f", 0.2017, 0.4164, 0.2499], ["O", "8f", 0.1166, 0.0697, 0.6332], ["O", "8f", 0.1397, 0.2422, 0.2226], ["O", "8f", 0.1419, 0.4931, 0.9574]], "relaxed_in": "r²SCAN", "starting_structure": "a calculated one from the Materials Project"}, "values": {"host_band_gap_eV": 5.21, "stable_charges": [0, -1], "further_charges_may_be_stable": true, "transition_levels": [{"charges": "0/-1", "above_valence_band_eV": 1.59, "below_conduction_band_eV": 3.62, "kind": "hole localised at the defect"}], "formation_energy_with_fermi_level_at_valence_band_top_eV": {"0": 2.09, "-1": 3.68}, "formation_energy_with_fermi_level_in_mid_gap_eV": 1.07, "growth_for_these_energies": {"favours_the_defect": "most", "chemical_potentials_from_elements_at_0_K_eV": {"Al": -6.64, "Si": -6.86}, "in_equilibrium_with": ["the phases into which the crystal would decompose, in its place", "O₂ gas at 1000 K and 1 bar", "solid SiO₂ from the Materials Project", "solid Al₂SiO₅ from the Materials Project"]}, "unpaired_electrons": {"0": 1, "-1": 0}, "capture_of_a_carrier": {"charge_before": 0, "captures": "electron", "zero_phonon_line_eV": 3.62, "relaxation_energy_eV": 1.22, "mean_phonon_energy_meV": 87, "huang_rhys_factor": 14.0, "classical_barrier_to_nonradiative_capture_eV": 1.18, "emission_peak_if_radiative_eV": 2.4, "emission_width_at_300_K_eV": 0.79}}, "ground_state": {"method": "r²SCAN", "program": "our DFT code", "energy_above_hull_meV_per_atom": 24, "magnetic_order": "none"}, "notes_on_the_results": {"notes": ["Aligned by the mean electrostatic potential, HSE06's valence-band top lies 0.80 eV below r²SCAN's, and its conduction-band bottom 0.57 eV above r²SCAN's, whose gap is 3.85 eV with the supercell's settings. Unless it is said below, a deep level stays put while those edges move, so its depth changes by that edge's shift.", "The formation energies and levels are from single points in our DFT code with r²SCAN, at the same k-point, on the structures that VASP relaxed: the perfect cell's and the defect's at charges of +1, 0 and −1, and also as the trapped hole distorts it. The elements' energies are our DFT code's too, as the chemical potentials are. The structures, the spins, the orbitals that decide which states count and the relaxation that follows a capture are VASP's. So are r²SCAN's own gap and band edges above, and the energy by which the perfect crystal traps a carrier, which therefore compares only roughly with the energies here.", "At the level (0/−1) the hole is localised on a single O (one with 1 Al and 1 Si neighbours). Its energy is taken from the orbital that it empties, in the distorted cell with that orbital filled, since r²SCAN would spread it out, and moves with the valence-band top from r²SCAN to HSE06. It isn't known whether the defect can turn positive, since no starting structure put a second hole into the first one's distortion.", "At a charge of −1, it has 4 O at 1.69 to 1.78 Å, where Si had 4 O at 1.61 to 1.65 Å. At a charge of 0 the defect has the localised hole. 80% of its orbital is on one O. The O's bond to Si, of 1.57 Å, lengthens by 0.11 Å, and its bond to Al, of 1.69 Å, lengthens by 0.13 Å.", "These energies put the crystal 24 meV per atom above its competing phases of other formulas, which is within the functional's error, so it is taken as level with them, which narrows the chemical potentials' range or fixes them.", "At a charge of 0 the defect can capture an electron from the conduction-band bottom, which frees 3.62 eV. The atoms then move, by 1.5 amu^½ Å in mass-weighted distance, and give 1.22 eV to phonons, so the emission peaks at 2.40 eV. Of that relaxation, 0.37 eV is the correction for the cell's size, mostly for the ions' polarisation beyond it. The motion and its forces are only those within the cell. By the forces that set off that motion, the phonons' mean energy is 87 meV, and so the Huang–Rhys factor is 14. That makes the band 0.77 eV wide at half its height in the cold, and 0.79 eV at 300 K. The two states' parabolas cross 1.2 eV up, which is the classical barrier to capture without light. Any error in HSE06's gap passes into these energies. Stiff modes rule the phonons' mean energy, so the Huang–Rhys factor is a lower bound. The electron is taken from its band's edge, though by this method it first traps itself in this crystal, by 0.75 eV, which would lower the zero-phonon line by as much. In our tests in GaN, this method's emission peaks were 0.15 to 0.9 eV too low.", "By this method a hole also traps itself in the perfect crystal, by 0.72 eV, so no more than the rest of its depth binds it to the defect.", "O₂ is taken as no richer than at 1000 K and 1 bar, and all else is at 0 K. With the Fermi level less than 1.54 eV below the conduction-band bottom its energy is below zero, so it would form until it had pushed the Fermi level back."]}, "run_times": {"this_property": ["Our DFT code, r²SCAN single point (18 atoms, 48 k-points): 3 s on 16 vCPUs (AMD EPYC).", "Our DFT code, HSE06 single point with band energies (18 atoms, 30 k-points, bands at 3 k-points): 72 s on 16 vCPUs (Intel Xeon).", "Our DFT code, r²SCAN single point with band energies (18 atoms, 96 k-points, bands at 4 k-points): 2 s on one H100 GPU.", "Our DFT code, r²SCAN DFPT Γ-point phonons, permittivity and Born charges with their ground state (18 atoms, 48 k-points, further k-points of its own for the field's response): 4 s on one H100 GPU.", "pydefect, finite-size charge corrections, 17 runs: 2 to 5 s each on 4 vCPUs, summing to 50 s.", "Our DFT code, r²SCAN single point, 5 runs (72 atoms, 1 k-point): from 19 s (charged cell) to 84 s (spin-polarised) on 4 vCPUs (Intel Xeon), summing to 4.0 min.", "Our DFT code, r²SCAN single point with band energies (18 atoms, 96 k-points, bands at 14 k-points): 41 s on 4 vCPUs (Intel Xeon).", "Its runs, timed or not, include those on the perfect crystal, and any on an element, but not those behind its hull of competing phases."]}}